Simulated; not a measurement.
{"formula": "Li2BeGeSe4", "space_group": "I-4", "property": "spin–orbit splittings at the band edges", "method": {"name": "r²SCAN with spin–orbit coupling", "program": "dft", "known_error": "In our tests on 11 semiconductors with no atom heavier than tellurium, r²SCAN's split-off energies were typically 5% under the measured ones (in Carrier and Wei, arXiv:cond-mat/0403409), while its gaps are usually too narrow, and its spin splittings have had only one test against measurement (Sakano et al., arXiv:1205.3005)."}, "notes": ["The bands, and so the gap, were made self-consistent with spin–orbit coupling, with no atom moved.", "Coordinates of k are in the reciprocal axes of the conventional cell.", "The remaining notes are on the crystal's structure and ground state.", "The gap in r²SCAN is typically 20 to 30% too narrow, by our tests."], "values": {"r²SCAN_gap_without_the_coupling_eV": 2.3, "r²SCAN_gap_with_the_coupling_eV": 2.22, "valence_top_at": "near k = (0.01, 0.01, 0)", "conduction_bottom_at": "zone-boundary point k = (0, 0, 1)", "valence_split_off_energy_eV": 0.4, "valence_spin_splitting_meV": 6, "valence_spin_splitting_coefficient_α_eV_Å": 0.19, "conduction_spin_splitting_meV": 0, "conduction_spin_splitting_coefficient_α_eV_Å": "under 0.05"}, "structure": {"cell": {"a": 5.821, "c": 10.22}, "sites": [["Li", "2a", 0, 0, 0], ["Li", "2c", 0, 0.5, 0.25], ["Be", "2b", 0, 0, 0.5], ["Ge", "2d", 0, 0.5, 0.75], ["Se", "8g", 0.2148, 0.2436, 0.6176]], "relaxed_in": "r²SCAN", "starting_structure": "a calculated one, made by putting other elements into a structure from the Materials Project or the Crystallography Open Database and relaxing it with the learned potential PET-OMat"}, "ground_state": {"method": "r²SCAN", "program": "dft", "energy_above_hull_meV_per_atom": 0, "magnetic_order": "none"}, "notes_on_the_results": {"notes": ["Without the coupling, the valence edge at Γ has three levels within 244 meV. With it, the second pair of levels there lies 190 meV lower than the first, and the third 535 meV lower. That fits one threefold level which the crystal field has split, with a split-off energy of 400 meV, though the levels' orbitals weren't examined.", "Without the coupling, the conduction edge isn't a threefold level that lies clear of the other bands, so it gets no split-off energy.", "Spins at the valence edge: the band's two branches lie 6.0 meV apart. The edge lies 0.016 Å⁻¹ from Γ, where time reversal makes them meet, and 1.4 meV higher than the band there. Near Γ they part by 2αk, with a linear coefficient α of 0.19 eV Å across [0 0 1] and next to nothing along it. The spins turn the opposite way to k as k goes round the point, in Dresselhaus's pattern. Their component along any one axis makes up at most 50% of their squared length, with each direction of k weighted by its splitting squared. Rashba's pattern makes up 0% of the spins' squared length, with the same weights.", "Spins at the conduction edge: the band's two branches lie within 1 meV of each other. Near the zone-boundary point k = (0, 0, 1) they have no splitting that is linear in k, or one with a coefficient under 0.05 eV Å. The fit gives about 0.045, which is too small to be resolved here."]}, "run_times": {"this_property": ["r²SCAN+SOC single point with band energies (8 atoms, 4×4×4 k-mesh, with a search for the band edges over many further k-points): 10 s on 16 vCPUs (AMD EPYC)."]}}